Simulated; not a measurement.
{"material": "amorphous Sn₈Te₈₅S₇", "family": "selector and phase-change alloys", "design": {"base": "Te", "second": "Sn", "second_percent": 8, "third": "S", "third_percent": 7, "fourth": null, "fourth_percent": 0}, "nominal_atomic_percent": {"S": 7.0, "Sn": 8.0, "Te": 85.0}, "method": "One cell of this glass, which learned potentials quenched from the melt and DFT then relaxed. One cell's values scatter about the glass's. The melts were cooled under a load, which was chosen to bring six trial glasses near their measured densities. So fast a quench leaves more disorder than a real glass has, and the composition may really crystallise or unmix. VASP then calculated the cells in r²SCAN+rVV10 at one k-point, without spin. A learned potential proposes how the ions follow a strain or a field, and directions in which it slides are pinned. That can leave one cell's modulus a fifth too high. The moduli are Voigt's averages, an upper bound. Neighbours are counted within 0.4 Å of the sum of their covalent radii but not across four-membered rings, and their means are over the atoms. The mean bond length averages each kind of bond's median. The formation energy is from the elements' crystals and molecules, with no correction. The electrons' responses are plain r²SCAN's. The spectrum is of independent electrons on a finer mesh, with the empty bands raised by HSE06's shift. Tauc's line is fitted where α is 100,000 to 400,000 per cm. The index is at 1550 nm, from that spectrum alone. The index leaves out the defects' absorption, below the Tauc gap or under 0.25 eV in r²SCAN. A nearly gapless cell's index can be a fifth from the others'.", "check_against_measurements": {"summary": "Against measurements on chalcogenide films and glasses, this method's mean error, and its root-mean-square error in a change, were: density 3% low and 4% (32 cases, and 1 with no value); Young's modulus 14% low and 20% (32 cases); index 7% high and 11% (18 cases); dielectric constant κ 4% high and 24% (8 cases, and 2 with no value); Tauc gap 22% low and 29% (27 cases). Over amorphous materials of all sorts, they were 1% high and 2% for 50 bond lengths, and 1% high and 13% for 53 coordination numbers. Between like materials the Tauc gap did no better than predicting no change. There were too few cases to judge dielectric constant κ. No formation energy or thermal conductivity was compared.", "properties": {"density": {"bar": "met", "least_change_taken_as_resolved": "10%"}, "Young's modulus": {"bar": "missed, with an error in a change of 20%, against a bar of 13% and 44% for predicting no change", "least_change_taken_as_resolved": "22%"}, "refractive index": {"bar": "missed, with an error in a change of 11%, against a bar of 3.5% and 22% for predicting no change", "least_change_taken_as_resolved": "13%"}, "mean bond length": {"bar": "missed, with an error in a change of 2.7% among films, against a bar of 2% and 22% for predicting no change", "least_change_taken_as_resolved": "4%"}, "mean coordination number": {"bar": "missed, with an error in a change of 13% (15% among films), against a bar of 10% and 69% for predicting no change", "least_change_taken_as_resolved": "17%"}}, "failed": {"Tauc gap, between like materials": "an error in a change of 29%, against a bar of 9% and 24% for predicting no change"}}, "atoms_in_the_cell": {"S": 7, "Sn": 8, "Te": 85}, "density_g_per_cm3": 5.689, "youngs_modulus_gpa": 20.016, "mean_coordination": 2.58, "mean_bond_length_angstrom": 2.852, "formation_energy_ev_per_atom": 0.054, "refractive_index": 5.377, "tauc_gap_ev": 0.376, "bulk_modulus_gpa": 17.866, "shear_modulus_gpa": 7.62, "hse06_gap_between_levels_at_gamma_ev": 0.563, "failures": ["It gave no response to a field. The electrons didn't reach self-consistency."], "structure_from_the_learned_potential": {"cubic_cell_side_angstrom": 14.99, "positions_angstrom": {"S": [[14.922, 5.656, 14.568], [13.481, 4.191, 2.508], [14.944, 13.118, 0.123], [0.687, 7.181, 2.844], [13.982, 5.445, 6.237], [2.48, 4.254, 1.762], [5.007, 10.408, 4.64]], "Sn": [[11.835, 4.651, 4.928], [13.384, 6.595, 1.465], [1.481, 4.96, 4.042], [0.269, 3.261, 0.575], [11.419, 3.164, 1.192], [2.136, 6.576, 0.723], [3.117, 8.782, 3.928], [13.92, 7.88, 5.455]], "Te": [[10.084, 1.492, 9.071], [11.757, 11.171, 6.521], [8.214, 8.835, 6.627], [7.424, 4.752, 5.383], [12.406, 5.389, 8.539], [8.918, 11.279, 7.58], [13.8, 14.785, 10.941], [9.307, 13.838, 14.798], [12.464, 13.699, 0.274], [9.077, 6.312, 2.373], [3.582, 14.689, 10.719], [13.08, 13.162, 8.687], [10.519, 5.042, 10.746], [8.393, 12.31, 3.597], [12.424, 1.734, 5.536], [9.676, 7.976, 11.023], [1.335, 9.016, 14.218], [14.873, 11.957, 5.501], [10.584, 10.581, 0.487], [13.724, 9.351, 0.218], [0.583, 1.902, 4.91], [1.895, 3.144, 12.788], [6.727, 11.481, 12.077], [9.795, 13.726, 9.974], [9.189, 0.034, 3.242], [3.463, 1.916, 8.0], [5.141, 14.213, 14.745], [4.574, 1.852, 12.069], [3.788, 12.692, 12.873], [12.548, 11.031, 11.96], [1.859, 10.992, 2.108], [5.351, 13.74, 3.284], [3.995, 2.221, 4.914], [6.387, 12.102, 9.125], [7.043, 7.523, 10.216], [5.857, 13.797, 6.053], [8.619, 1.567, 0.021], [14.159, 10.715, 2.877], [4.193, 10.082, 0.02], [1.44, 9.084, 6.566], [5.451, 1.55, 2.506], [3.202, 13.938, 7.064], [0.915, 11.754, 9.329], [5.999, 4.799, 2.014], [0.261, 11.898, 12.02], [2.393, 12.712, 4.422], [4.147, 4.471, 9.346], [11.495, 7.424, 3.734], [13.095, 8.264, 11.759], [8.437, 8.835, 0.215], [12.074, 8.58, 7.677], [2.952, 6.788, 7.6], [7.064, 9.282, 4.113], [2.057, 7.281, 10.728], [6.833, 11.179, 0.207], [10.78, 5.887, 14.887], [9.91, 4.957, 7.16], [12.654, 2.377, 13.684], [12.602, 5.025, 12.71], [0.235, 0.379, 2.664], [6.096, 4.344, 14.277], [6.729, 2.058, 5.758], [3.099, 10.259, 10.452], [0.026, 14.717, 7.032], [4.102, 5.864, 13.078], [9.415, 10.869, 11.586], [7.051, 0.382, 11.558], [12.817, 2.183, 9.831], [9.777, 0.739, 5.921], [9.368, 3.622, 3.268], [6.908, 1.414, 8.698], [10.807, 11.009, 3.317], [4.062, 6.197, 5.028], [8.921, 2.243, 12.341], [14.574, 8.211, 9.396], [2.886, 0.766, 0.658], [4.857, 7.659, 1.575], [0.559, 2.171, 8.492], [4.674, 10.106, 8.218], [12.336, 0.405, 2.771], [11.285, 14.113, 12.462], [0.861, 4.633, 10.685], [6.936, 4.162, 9.407], [5.552, 8.269, 12.509], [0.953, 14.952, 13.835]]}}, "structure_relaxed_by_dft": {"cubic_cell_side_angstrom": 15.195, "positions_angstrom": {"S": [[15.028, 5.589, 14.847], [13.578, 4.316, 2.645], [0.117, 13.257, 14.996], [0.91, 7.268, 2.674], [13.892, 5.223, 6.479], [2.27, 3.999, 2.06], [4.843, 10.424, 4.608]], "Sn": [[11.724, 4.791, 5.104], [13.674, 6.751, 1.521], [1.342, 5.128, 4.13], [0.082, 3.203, 0.856], [11.484, 3.489, 1.344], [2.244, 6.282, 0.558], [3.014, 8.808, 3.834], [13.834, 7.659, 6.039]], "Te": [[10.804, 1.469, 8.925], [11.778, 11.031, 6.81], [7.954, 8.901, 6.69], [7.479, 5.055, 5.549], [12.375, 5.288, 8.933], [8.908, 11.28, 7.68], [14.13, 14.73, 11.118], [9.606, 13.992, 15.027], [12.944, 13.767, 0.224], [9.135, 6.776, 2.19], [3.677, 14.87, 10.851], [12.771, 13.005, 8.631], [10.567, 5.171, 11.147], [8.372, 12.589, 3.505], [12.344, 1.781, 5.401], [9.889, 8.22, 11.293], [1.363, 8.918, 14.259], [15.011, 12.564, 5.611], [10.813, 10.898, 0.513], [14.191, 9.487, 0.359], [0.566, 1.874, 5.183], [2.369, 3.13, 13.183], [6.885, 11.666, 12.015], [10.136, 14.122, 9.973], [9.253, 15.189, 3.167], [3.521, 2.182, 7.972], [5.205, 14.393, 14.79], [4.659, 1.863, 12.075], [3.729, 12.944, 13.067], [12.766, 10.929, 12.25], [1.866, 11.169, 2.383], [5.405, 13.905, 3.566], [4.09, 2.344, 4.909], [6.312, 12.166, 9.165], [7.371, 7.858, 10.23], [5.947, 14.158, 6.251], [8.628, 1.455, 15.088], [14.44, 11.022, 3.186], [4.162, 9.981, 15.048], [1.165, 8.964, 6.337], [5.628, 1.731, 2.475], [3.139, 14.436, 7.24], [0.264, 11.627, 8.924], [5.918, 4.551, 1.854], [0.129, 11.862, 11.729], [2.494, 13.026, 4.702], [4.248, 4.733, 9.433], [11.935, 7.636, 3.971], [13.498, 8.23, 12.137], [8.662, 9.18, 0.044], [12.054, 8.414, 8.147], [2.948, 6.862, 7.623], [6.838, 9.216, 4.136], [2.227, 7.626, 10.837], [6.809, 11.309, 0.116], [10.978, 6.188, 15.193], [9.921, 4.926, 7.35], [12.627, 2.516, 14.104], [12.766, 5.031, 12.996], [0.163, 0.479, 2.874], [6.656, 4.56, 14.392], [6.771, 2.275, 5.764], [2.856, 10.504, 10.159], [0.134, 0.086, 7.383], [4.691, 5.958, 13.051], [9.574, 11.14, 11.604], [7.643, 0.148, 11.372], [13.197, 2.103, 10.349], [9.988, 0.397, 5.874], [9.321, 4.152, 3.358], [7.134, 1.669, 8.657], [10.813, 11.157, 3.277], [3.996, 6.267, 5.026], [9.022, 2.255, 12.473], [14.886, 7.917, 9.753], [3.072, 0.78, 0.7], [4.836, 7.927, 1.635], [0.747, 2.473, 8.915], [4.853, 9.968, 8.312], [12.476, 0.54, 2.687], [11.761, 14.24, 12.798], [1.192, 4.674, 11.18], [7.046, 4.349, 9.421], [5.803, 8.461, 12.502], [1.064, 0.146, 14.034]]}}, "run_times": ["melt and quench on a learned NEP in LAMMPS, and an anneal on PET-MAD-S 1.6, 6 runs (100 atoms): 823 to 995 s each on 4 vCPUs (AMD EPYC).", "r²SCAN+rVV10 relaxation in VASP, 6 runs (100 atoms): 1,017 to 2,514 s each on 16 vCPUs (AMD EPYC, Intel Xeon).", "r²SCAN response to a field in VASP, with no result, 3 runs: 103 to 10,444 s each on 16 vCPUs (AMD EPYC, Intel Xeon).", "r²SCAN+rVV10 elastic constants in VASP, 5 runs (100 atoms): 1,126 to 1,966 s each on 16 vCPUs (AMD EPYC, Intel Xeon).", "HSE06 levels in VASP, 4 runs (100 atoms): 219 to 490 s each on 16 vCPUs (AMD EPYC, Intel Xeon).", "r²SCAN optical spectrum in VASP, 4 runs (100 atoms): 561 to 960 s each on 16 vCPUs (AMD EPYC).", "r²SCAN response to a field in VASP (100 atoms): 15,809 s on 16 vCPUs (AMD EPYC).", "r²SCAN+rVV10 elastic constants in VASP, with no result: 210 s on 16 vCPUs (AMD EPYC)."]}